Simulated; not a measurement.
{"formula": "MgFe2O4", "space_group": "Fd-3m", "property": "effective masses", "method": {"name": "r²SCAN+U without spin–orbit coupling or phonons, as the bare bands' conductivity masses, averaged over each edge's carriers at 300 K", "program": "The DFT code and BoltzTraP2 26.3.1", "known_error": "We have no test on magnets, whose masses depend strongly on the functional and the U."}, "notes": ["The distance to the next band is the least at one k-point, among the states within 0.1 eV of the edge.", "The masses are averaged over magnetic domains.", "The moments are held in their order, which a real crystal may have lost at 300 K. Another order, even of nearly the same energy, can halve or double a heavy mass.", "These masses can depend strongly on the U, and with the same U two codes differed by a quarter in one of our tests. Real carriers in such a crystal may hop as small polarons, which are left out.", "The remaining notes are on the crystal's structure and ground state.", "A real form can lie above another if it is made at high pressure or temperature. DFT can also misrank two forms, as r²SCAN puts rutile above anatase, and hcp Co above bcc.", "In our tests on oxides, the gap in r²SCAN with a U missed measured ones by 0.5 eV on average, and was about as often too wide as too narrow.", "r²SCAN+U can choose the wrong magnetic order, or give one to a crystal that really has none."], "structure": {"origin_choice": 2, "cell": {"a": 8.468}, "sites": [["Mg", "8a", 0.125, 0.125, 0.125], ["Fe", "16d", 0.5, 0.5, 0.5], ["O", "32e", 0.26, 0.26, 0.26]], "relaxed_in": "r²SCAN+U (U = 2.5 eV on Fe)", "starting_structure": "a calculated one from the Materials Project"}, "values": {"electron_mass_mₑ": 2.5, "electron_density_of_states_mass_mₑ": 3.5, "effective_density_of_conduction_states_at_300_K_per_cm3": 1.6e+20, "distance_to_the_next_conduction_band_of_its_spin_eV": 0.12, "hole_mass_mₑ": 2.5, "hole_density_of_states_mass_mₑ": 8.8, "effective_density_of_valence_states_at_300_K_per_cm3": 6.5e+20, "distance_to_the_next_valence_band_of_its_spin_eV": 0.02}, "ground_state": {"method": "r²SCAN+U", "program": "dft", "energy_above_hull_meV_per_atom": 44, "magnetic_order": "antiferromagnetic"}, "notes_on_the_results": {"notes": ["The magnetic cell is twice as large as the crystal's primitive cell. That folds the bands, so the next band can be the same one, brought from another wavevector.", "The remaining notes are on the crystal's structure and ground state.", "The crystal lies 44 meV per atom above another structure of this formula, one from the Materials Project in space group P4_122."]}, "run_times": {"this_property": ["r²SCAN+U single point with band energies, 5 runs (28 atoms, 216 k-points, spin-polarised): from 60 s (bands at 30 k-points) to 6.9 min (bands at 320 k-points) on 16 vCPUs, summing to 21 min.", "BoltzTraP2, band interpolation and Boltzmann transport (28 atoms, 16 bands, 455 irreducible k-points): 9 s on 4 vCPUs (AMD EPYC).", "Together these used 5.6 vCPU-hours."]}}